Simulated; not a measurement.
{"formula": "Ga8SbAs7", "space_group": "F-43m", "property": "point defect", "of": {"defect": "As on Sb's site"}, "method": {"name": "DD-RSH-CAM supercell at one k-point, with the atoms relaxed from where r²SCAN left them after a search in PBEsol, and corrected for its size, with r²SCAN's changes of energy in a larger supercell of 128 atoms", "program": "VASP 6.6.1, with our DFT code for the band gap and the permittivities, and pydefect 0.10.1 for the correction", "known_error": "This sort of defect wasn't checked systematically, but donors' levels deeper than 0.1 eV were 0.4 eV from measured ones on average, and anion vacancies' 0.2 eV; those tests had no larger supercell and no relaxation in the hybrid."}, "notes": ["Those differ slightly, which adds to the error of any difference between the runs, and can by itself fail a check.", "Charges from +2 to −2 were calculated, in a supercell of 64 atoms whose images lie 11.5 Å apart. There, at one mean-value k-point, away from Γ, VASP relaxed 13 defect structures with PBEsol, and then, with r²SCAN, the best at each charge that the defect held. A relaxation stops, often at its first step in the second functional, once it is predicted to gain under 4 meV more in the first or 8 meV in the second, and that gain is counted. One that runs out of steps may have up to 50 meV left. The size correction (after Kumagai and Oba) uses a static permittivity of 13.2, from our DFT code's perturbation theory with r²SCAN. That functional gives this crystal a direct gap of only 0.55 eV, so the permittivity is a rough one, from a coarse k-mesh that avoids the points of high symmetry.", "An electron that might trap itself beside it wasn't sought. Only the nearest neighbours are listed, so longer bonds may be left out.", "The remaining notes are on the crystal's structure and ground state.", "With spin–orbit coupling a gap in r²SCAN is usually too narrow, so it needn't be nearer the real one than the gap without."], "caution": "The crystal's structure or ground state is in some doubt; see the notes after the results.", "values": {"host_band_gap_eV": 1.02, "stable_charges": [0], "transition_levels": []}, "structure": {"cell": {"a": 11.455}, "sites": [["Ga", "16e", 0.1295, 0.1295, 0.1295], ["Ga", "16e", 0.6247, 0.6247, 0.6247], ["Sb", "4a", 0, 0, 0], ["As", "4b", 0.5, 0.5, 0.5], ["As", "24g", 0.0001, 0.25, 0.25]], "relaxed_in": "r²SCAN", "starting_structure": "an ordered model of a disordered alloy, made by putting other elements into a structure from the Materials Project or the Crystallography Open Database and relaxing it with the learned potential PET-OMat"}, "ground_state": {"method": "r²SCAN", "program": "our DFT code", "energy_above_hull_meV_per_atom": 18, "magnetic_order": "none"}, "notes_on_the_results": {"notes": ["VASP then relaxed the perfect cell and one of the defect's structures in DD-RSH-CAM, on the same lattice. The perfect cell's atoms hardly moved. The valence-band top is the perfect cell's highest level, moved by r²SCAN's step from its k-point to the true top, and the gap of 1.0 eV is DD-RSH-CAM's by our DFT code. These values leave out spin–orbit coupling, which narrows the ground state's gap by 0.14 eV. DD-RSH-CAM's share of exact exchange falls from 100% at short range to 8% at long range, which is the inverse of the crystal's electronic permittivity, and is half way between at 0.4 Å.", "With r²SCAN, VASP also relaxed the states that are stable or nearly so in a larger supercell, of 128 atoms whose images lie 16.2 Å apart, and corrected them likewise. That changed their energies by −0.01 eV at 0. DD-RSH-CAM wasn't run in that cell, and its energies at those charges are given the same changes.", "The defect is neutral at every Fermi level, with no level found in the gap. No positive state was found to be stable in the gap. No negative state was found to be stable in the gap.", "Counting from the valence-band top, the study from r²SCAN's energies, in HSE06's gap of 0.9 eV, has no level in the gap.", "At a charge of 0, it has 4 Ga at 2.44 Å, where Sb had 4 Ga at 2.57 Å.", "The defect's own relaxation in DD-RSH-CAM gained 0.00 eV at 0.", "The remaining notes are on the crystal's structure and ground state.", "Without spin–orbit coupling, a narrow gap in r²SCAN of a compound of Sb, Te, Hg or Tl can be too wide as well as too narrow."]}, "run_times": {"this_property": ["Our DFT code, r²SCAN DFPT permittivity and Born charges with their ground state (16 atoms, 5×5×5 k-mesh, further k-points of its own for the field's response): 69 s on 16 vCPUs (AMD EPYC).", "Our DFT code, RPA@r²SCAN dielectric matrix at one q-point with its ground state (16 atoms, 1 k-point, 1,567 empty bands, 150 eV screening cutoff): 31 s on 16 vCPUs (AMD EPYC).", "Our DFT code, DD-RSH-CAM single point (16 atoms, 4×4×4 k-mesh): 1.9 min on 16 vCPUs (AMD EPYC).", "Our DFT code, r²SCAN single point (16 atoms, 3×3×3 k-mesh): 9 s on 4 vCPUs (Intel Xeon Platinum 8488C).", "Our DFT code, HSE06 single point (16 atoms, 4×4×4 k-mesh): 40 s on 16 vCPUs (AMD EPYC).", "Our DFT code, r²SCAN single point with band energies (16 atoms, 4×4×4 k-mesh, bands at 4 k-points): 15 s on 4 vCPUs (Intel Xeon 6975P-C).", "Our DFT code, r²SCAN DFPT permittivity and Born charges with their ground state (16 atoms, 3×3×3 k-mesh): 7.4 min on 4 vCPUs (Intel Xeon Platinum 8175M).", "Our DFT code, r²SCAN DFPT Γ-point phonons with their ground state (16 atoms, 3×3×3 k-mesh): 15 min on 16 vCPUs (AMD EPYC).", "pydefect, finite-size charge corrections, 12 runs: 2 to 3 s each on 4 vCPUs (AMD EPYC), summing to 25 s.", "Its runs, timed or not, include those on the perfect crystal, and the semilocal search for the defect's structures."]}}